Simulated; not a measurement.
{"formula": "TaOBr2Cl", "space_group": "C2/m", "property": "relaxed structure and formation energy", "method": {"name": "r²SCAN+rVV10", "program": "dft", "known_error": "On crystals of molecules or chains in our tests, it missed measured formation enthalpies by 0.07 eV per atom and volumes by 3% on average. Its competing phases and elements may have used any of our builds. Put on one zero, their energies agreed within 0.13 meV per atom in nine of ten, but about one magnetic run in fifty ended in another state."}, "notes": ["The values with spin–orbit coupling rest on a further run, with no atom moved. All the others leave it out.", "The hull is built from a list of measured and predicted phases of these elements, in the same method. Most of those were relaxed by a learned potential and then loosely by DFT, which in a few left the potential's cell as it was.", "In our tests the cohesive energies of 22 transition metals missed by 0.4 eV per atom on average, and a compound carries its elements' errors in proportion.", "A label such as Br1 counts that element's sites, in the structure's order.", "The formation energy is relative to bcc Ta, O₂ molecules, solid Br₂ and Cl₂ molecules.", "The gap of a halide in r²SCAN+rVV10 is typically 25 to 35% too narrow, by our tests."], "values": {"formation_energy_eV_per_atom": -1.793, "energy_above_hull_meV_per_atom": 2, "cohesive_energy_eV_per_atom": 4.89, "band_gap_eV": 2.69, "gap_is_direct": false, "least_direct_gap_eV": 2.74, "density_g_per_cm3": 5.27, "volume_Å3_per_atom": 24.7, "magnetic_order": "none", "formation_energy_with_spin_orbit_eV_per_atom": -1.79, "band_gap_with_spin_orbit_eV": 2.61, "least_direct_gap_with_spin_orbit_eV": 2.61, "dimensions_of_bonding": 1, "is_polar": false, "nearest_neighbours_Å": {"Ta–O": 1.91, "Ta–Cl": 2.28, "Ta–Br": 2.43}, "neighbours": {"Ta": "2 O at 1.91 Å (167° apart), 1 Cl at 2.28 Å and 3 Br (1 at 2.43 and 2 at 2.70 Å) [TaO₂ClBr₃ octahedron, uneven bonds, angles 81 to 100°]", "O": "2 Ta at 1.91 Å (167° apart)", "Br1": "2 Ta at 2.70 Å (99° apart)", "Br2": "1 Ta at 2.43 Å", "Cl": "1 Ta at 2.28 Å"}, "shortest_distances_of_other_pairs_Å": {"Ta–Ta": 3.81}, "lowest_mixture_of_other_formulas": [{"formula": "TaOBr3", "space_group": "P4_2/mnm", "share_of_atoms": 0.5, "formation_energy_eV_per_atom": -1.65, "structure_is_by_analogy": true}, {"formula": "TaOBrCl2", "space_group": "C2/m", "share_of_atoms": 0.5, "formation_energy_eV_per_atom": -1.94, "structure_is_from": "OQMD"}], "energy_above_that_mixture_meV_per_atom": 2}, "structure": {"cell": {"a": 12.992, "b": 3.805, "c": 11.246, "beta": 117.29}, "sites": [["Ta", "4i", 0.1217, 0, 0.1972], ["O", "4i", 0.3916, 0, 0.8225], ["Br", "4i", 0.1106, 0, 0.9515], ["Br", "4i", 0.0993, 0, 0.4001], ["Cl", "4i", 0.3186, 0, 0.2861]], "relaxed_in": "r²SCAN+rVV10", "before_relaxation": {"source": "a calculated one from the Open Quantum Materials Database", "space_group": "C2/m", "cell": {"a": 13.927, "b": 3.85, "c": 12.031, "beta": 120.82}, "sites": [["Ta", "4i", 0.1259, 0, 0.1947], ["O", "4i", 0.385, 0, 0.8207], ["Br", "4i", 0.1021, 0, 0.9571], ["Br", "4i", 0.1058, 0, 0.3849], ["Cl", "4i", 0.3159, 0, 0.2855]]}}, "notes_on_the_results": {"notes": ["DFT reaches this structure both by itself and after a learned potential has taken the relaxation's first steps. No distortion of lower symmetry was looked for, except any that an order of spins or orbitals brings, so the crystal may be unstable against one.", "Through its 2 O, 3 Br and 1 Cl, Ta shares an edge with 1 Ta, and corners with 2 Ta (Ta–O–Ta 167°).", "The strongest bonds, judged by their lengths, form chains, and the shortest contact between those is Br–Cl at 3.71 Å.", "Another structure of this formula, one from OQMD in space group C2/m too, lies 1 meV per atom below the crystal, which counts as a tie, and has nearly the same volume.", "No moments survive from a start with parallel spins.", "The band gap is indirect, from the zone-boundary point k = (1, 0, 0) to Γ. The least direct gap lies at Γ. Here k is in the reciprocal axes of the conventional cell."]}, "run_times": {"relaxation_and_ground_state": ["The learned potential PET-MAD, first guess at the structure, which DFT may not use (10 atoms): 14 s on 4 vCPUs (Intel Xeon).", "r²SCAN+rVV10 single point, 3 runs (10 atoms): from 10 s (30 k-points) to 16 s (36 k-points, spin-polarised) on 4 vCPUs (Intel Xeon), summing to 41 s.", "r²SCAN+rVV10 relaxation, 2 runs (10 atoms): 11 s (160 k-points, 2 steps) and 21 s (36 k-points, 9 steps) on 16 vCPUs (Intel Xeon).", "r²SCAN+rVV10 relaxation, 2 runs (10 atoms): 14 s (30 k-points, 4 steps) and 17 s (20 k-points, 7 steps) on 4 vCPUs (Intel Xeon).", "r²SCAN+rVV10 single point with band energies (10 atoms, 36 k-points, bands at 98 k-points): 12 s on 16 vCPUs (Intel Xeon).", "r²SCAN+rVV10 single point with band energies (10 atoms, 36 k-points, bands at 20 k-points): 4 s on 4 vCPUs (AMD EPYC).", "r²SCAN+rVV10+SOC single point with band energies (10 atoms, 30 k-points, bands at 11 k-points): 5 s on 16 vCPUs (AMD EPYC).", "Together these used 19 vCPU-minutes."]}}